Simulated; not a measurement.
{"formula": "Pt4Zn5Ga2", "space_group": "P2/m", "property": "optical response and colour of a metal", "method": {"name": "r²SCAN", "program": "dft", "known_error": "In our tests on 21 metals, its reflectance near 633 nm missed the measured one by 4 percentage points in the median, but by 19 to 28 in copper, TiN and AuAl₂, and in an earlier test by 38 in VN."}, "notes": ["The spectrum is that of independent particles, without local fields or spin–orbit coupling. The free electrons' damping isn't calculated, but taken as 0.1 eV. The transitions between bands are smeared by 0.1 eV, and their lifetimes, which would smooth peaks and dips, are left out.", "A reflectance is a flat surface's at normal incidence, and the colour is that of its mirror reflection in daylight. They and ε are means over polarisations. The film is free-standing and has that mean ε, and the sunlight is AM1.5G. The sphere is far smaller than the wavelength, and a value for a range is a mean over photon energy.", "The lowest plasmon is taken as the first energy at which ε₁ rises through zero with an ε₂ under 2, or under 5 if that zero is sharp. The strongest peak of energy loss can lie far higher. Over 8 eV ε₁ often grazes zero, so the plasmon can be many eV wide, and another zero could have counted. Its energy hasn't been tested against measurement."], "caution": "The crystal's structure or ground state is in some doubt; see the notes after the results.", "values": {"unscreened_plasma_energy_of_free_electrons_eV": 5.75, "least_unscreened_plasma_energy_over_polarisations_eV": 5.56, "polarisation_of_plasmon_and_onset": "none, as they are those of the mean ε", "lowest_plasmon_eV": 13.15, "interband_onset_eV": null, "reflectance_percent": {"450 nm": 48, "550 nm": 52, "633 nm": 58, "650 nm": 59}, "permittivity_at_633_nm": {"ε1": -7.5, "ε2": 10}, "interband_ε2": {"0.5 eV": 72, "0.75 eV": 39, "1 eV": 29, "1.25 eV": 25, "1.5 eV": 16, "2 eV": 9.5, "3 eV": 8.3, "5 eV": 9.0}, "plasmonic_quality_−ε1/ε2_at_633_nm": 0.73, "colour_CIELAB": {"L*": 78, "a*": 2, "b*": 6, "C*": 6}, "sunlight_absorbed_by_an_opaque_piece_percent": 36, "daylight_through_a_10_nm_film_percent": 40, "width_of_hyperbolic_range_eV": 0.0, "absorption_of_a_small_sphere_in_water_um2_per_um3": {"400 to 700 nm": 22, "700 to 1350 nm": 6.1}, "mean_interband_ε2_from_800_to_2500_nm": 33}, "structure": {"cell": {"a": 8.251, "b": 2.749, "c": 8.438, "beta": 112.65}, "sites": [["Pt", "2m", 0.1797, 0, 0.6476], ["Pt", "2m", 0.2716, 0, 0.1904], ["Zn", "1b", 0, 0.5, 0], ["Zn", "2n", 0.1033, 0.5, 0.3557], ["Zn", "2n", 0.2895, 0.5, 0.9313], ["Ga", "2n", 0.4495, 0.5, 0.6725]], "relaxed_in": "r²SCAN", "starting_structure": "a calculated one from the Alexandria database"}, "ground_state": {"method": "r²SCAN", "program": "dft", "energy_above_hull_meV_per_atom": 91, "magnetic_order": "none"}, "notes_on_the_results": {"notes": ["The free electrons' plasma energy is 5.75 eV (5.9 along a, 5.8 along b and 5.6 perpendicular to the ab plane). The mean ε₁ first rises through zero at 3.11 eV, but with an ε₂ of 8.2 that is too damped to count as a plasmon. The lowest zero that is sharp, or has little loss, is the plasmon at 13.15 eV.", "The mean ε₂ of the transitions between bands is already over 1 at 0.3 eV, the lowest energy that is looked at, so no onset is given. A clear window, in which it stays under 1 just above the plasmon, is looked for only where the plasmon lies under 5 eV.", "At 633 nm, by axis, ε is −16 + 11i at 17° from a, −8.6 + 12i at 39° from c and 2.0 + 7.8i along b. Depending on the polarisation, the reflectance runs from 34 to 76%, a contrast of 43 points by the unrounded values.", "The absorption of a small sphere of it in water has no strong, clear peak between 0.5 and 5 eV, but rises to 53 μm² per μm³ by 5 eV. The sphere's plasmon needs ε₁ near −3.5 and a small ε₂.", "From 1.81 eV to 5.20 eV, ε₁ is negative for one polarisation and positive for another. But to count as hyperbolic it has to be larger in size than ε₂ in both, and no such range is 0.05 eV wide. Within that stretch it comes nearest at 2.24 eV, where ε is −9.9 + 9.0i at 4° from a and 4.9 + 8.8i along b.", "The remaining notes are on the crystal's structure and ground state.", "Started from a learned potential's guess instead, DFT relaxes the crystal into another form, with space group P2/m and 15.17 Å³ per atom, which is 6 meV per atom lower, and which the energy above the hull doesn't count."]}, "run_times": {"this_property": ["r²SCAN single point with independent-particle optics (11 atoms, 320 k-points, 156 bands, k·p interpolation between the k-points): 50 s on 16 vCPUs (AMD EPYC)."]}}